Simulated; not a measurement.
{"formula": "BaCa4Cu2N4", "space_group": "P4/ncc", "property": "effective masses", "method": {"name": "r²SCAN without spin–orbit coupling or phonons, as the bare bands' conductivity masses, averaged over each edge's carriers at 300 K", "program": "The DFT code and BoltzTraP2 26.3.1"}, "notes": ["A carrier's mass is the harmonic mean over directions.", "The distance to the next band is the least at one k-point, among the states within 0.1 eV of the edge.", "Coordinates of k are in the reciprocal axes of the conventional cell."], "caution": "Some of these results are doubtful; see the notes after them.", "values": {"electron_mass_mₑ": 0.82, "electron_masses_by_direction_mₑ": {"in the ab plane": 0.81, "along c": 0.82}, "electron_density_of_states_mass_mₑ": 0.8, "effective_density_of_conduction_states_at_300_K_per_cm3": 1.8e+19, "conduction_bottom_at": "Γ", "distance_to_the_next_conduction_band_eV": 0.33, "hole_mass_mₑ": 2.9, "hole_masses_by_direction_mₑ": {"in the ab plane": 7.3, "along c": 1.3}, "hole_density_of_states_mass_mₑ": 6.3, "effective_density_of_valence_states_at_300_K_per_cm3": 4e+20, "valence_top_at": "near k = (0.33, 0, 0)", "distance_to_the_next_valence_band_eV": 0.0}, "structure": {"origin_choice": 2, "cell": {"a": 8.228, "c": 12.42}, "sites": [["Ba", "4c", 0.25, 0.25, 0.1555], ["Ca", "16g", 0.0839, 0.6306, 0.0877], ["Cu", "8f", 0.097, 0.903, 0.25], ["N", "16g", 0.0693, 0.6245, 0.8963]], "relaxed_in": "r²SCAN", "starting_structure": "a measured one from the Crystallography Open Database"}, "ground_state": {"method": "r²SCAN", "program": "dft", "energy_above_hull_meV_per_atom": 0, "magnetic_order": "none"}, "notes_on_the_results": {"notes": ["The gap of these bands, 0.44 eV, is well under HSE06's with spin–orbit coupling, 1.16, so their edges may be other states than the real ones, or have other shapes.", "The remaining notes are on the crystal's structure and ground state.", "In r²SCAN, a gap as narrow as this crystal's is often half the real one, or less."], "on_the_method": {"known_error": "These bands' gap is far from HSE06's, which our tests don't cover, and a light band's mass can then be off by a factor of two or more."}}, "run_times": {"this_property": ["r²SCAN single point with band energies, 7 runs (44 atoms, 36 k-points): from 17 s (bands at 1 k-point) to 2.4 min (bands at 320 k-points) on 16 vCPUs (AMD EPYC), summing to 8.6 min.", "BoltzTraP2, band interpolation and Boltzmann transport (44 atoms, 13 bands, 311 irreducible k-points): 5 s on 4 vCPUs (Intel Xeon).", "Together these used 2.3 vCPU-hours."]}}